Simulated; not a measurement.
{"formula": "Sc2HfIr3", "space_group": "P4/mmm", "property": "relaxed structure and formation energy", "method": {"name": "r²SCAN", "program": "our DFT code", "known_error": "On alloys and other crystals with few anions or none in our tests, it missed measured formation enthalpies by 0.05 eV per atom and volumes by 1.5% on average. Its competing phases and elements may have used any of our builds. Put on one zero, their energies agreed within 0.13 meV per atom in nine of ten, but about one magnetic run in fifty ended in another state."}, "notes": ["A learned potential took the relaxation's first steps, and DFT finished it. No distortion of lower symmetry was looked for, except any that an order of spins or orbitals brings, so the crystal may be unstable against one.", "The values with spin–orbit coupling rest on a further run, with no atom moved. All the others leave it out. In our tests on six compounds, our DFT code and VASP differed by 0.01 eV per atom on average in the coupling's effect on the formation energy.", "The hull is built from a list of measured and predicted phases of these elements, in the same method. Most of those were relaxed by a learned potential and then loosely by DFT, which in a few left the potential's cell as it was.", "In our tests the cohesive energies of 22 transition metals missed by 0.4 eV per atom on average, and a compound carries its elements' errors in proportion.", "The states at the Fermi level are averaged over about 0.1 eV.", "A label such as Ir1 counts that element's sites, in the structure's order.", "The formation energy is relative to hcp Sc (ferromagnetic in r²SCAN, unlike the real metal; the moments lower that metal by about 40 meV per Sc atom), hcp Hf and fcc Ir."], "structure": {"cell": {"a": 3.14, "c": 10.3}, "sites": [["Sc", "2g", 0, 0, 0.3379], ["Hf", "1a", 0, 0, 0], ["Ir", "1d", 0.5, 0.5, 0.5], ["Ir", "2h", 0.5, 0.5, 0.164]], "relaxed_in": "r²SCAN", "before_relaxation": {"source": "a calculated one from the Alexandria database", "space_group": "P4/mmm", "cell": {"a": 3.156, "c": 10.326}, "sites": [["Sc", "2g", 0, 0, 0.3371], ["Hf", "1a", 0, 0, 0], ["Ir", "1d", 0.5, 0.5, 0.5], ["Ir", "2h", 0.5, 0.5, 0.1646]]}}, "values": {"formation_energy_eV_per_atom": -1.082, "energy_above_hull_meV_per_atom": 17, "cohesive_energy_eV_per_atom": 7.05, "band_gap_eV": 0.0, "states_at_fermi_level_per_eV_per_atom": 0.31, "unenhanced_sommerfeld_coefficient_mJ_per_K2_per_mol_of_atoms": 0.73, "density_g_per_cm3": 13.82, "volume_Å3_per_atom": 16.93, "magnetic_order": "none", "formation_energy_with_spin_orbit_eV_per_atom": -1.069, "band_gap_with_spin_orbit_eV": 0.0, "states_at_fermi_level_with_spin_orbit_per_eV_per_atom": 0.32, "dimensions_of_bonding": 3, "is_polar": false, "nearest_neighbours_Å": {"Sc–Ir": 2.78, "Hf–Ir": 2.79}, "neighbours": {"Sc": "8 Ir (4 at 2.78 and 4 at 2.85 Å), 5 Sc (4 at 3.14 and 1 at 3.34 Å) and 1 Hf at 3.48 Å", "Hf": "8 Ir at 2.79 Å, 4 Hf at 3.14 Å and 2 Sc at 3.48 Å", "Ir1": "8 Sc at 2.78 Å and 4 Ir at 3.14 Å", "Ir2": "4 Hf at 2.79 Å, 4 Sc at 2.85 Å and 4 Ir at 3.14 Å"}, "lowest_mixture_of_other_formulas": [{"formula": "ScIr", "space_group": "Pm-3m", "share_of_atoms": 0.667, "formation_energy_eV_per_atom": -1.122, "structure_is_from": "the Materials Project"}, {"formula": "HfIr", "space_group": "Cmcm", "share_of_atoms": 0.333, "formation_energy_eV_per_atom": -1.053, "structure_is_by_analogy": true}], "energy_above_that_mixture_meV_per_atom": 17}, "notes_on_the_results": {"notes": ["Another structure of this formula, one from Alexandria in space group Cmmm, lies 6 meV per atom below the crystal. That structure has a formation energy of −1.088 eV per atom and 16.9 Å³ per atom, and is listed with 6 atoms in its primitive cell. On its own mesh of k-points, that structure's gap is zero in r²SCAN.", "The relaxed crystal is itself among the listed phases, one from Alexandria.", "No lower state came from starting with parallel spins."]}, "run_times": {"relaxation_and_ground_state": ["The learned potential PET-MAD, first guess at the structure, which DFT may not use (6 atoms): 11 s on 4 vCPUs (AMD EPYC).", "Our DFT code, r²SCAN single point, 5 runs (6 atoms): from 5 s (324 k-points, light settings) to 10 s (324 k-points, spin-polarised, light settings) on 4 vCPUs (AMD EPYC), summing to 37 s.", "Our DFT code, r²SCAN relaxation (6 atoms, 392 k-points, 6 steps): 13 s on 4 vCPUs (AMD EPYC).", "Our DFT code, r²SCAN relaxation (6 atoms, 864 k-points, 4 steps): 10 s on 16 vCPUs (AMD EPYC).", "Our DFT code, r²SCAN single point with band energies (6 atoms, 486 k-points, bands at 207 k-points): 13 s on 4 vCPUs (AMD EPYC).", "Our DFT code, r²SCAN single point with density of states (6 atoms, 243 k-points, 1,944-point k-mesh for the density of states): 9 s on 4 vCPUs (AMD EPYC).", "Our DFT code, r²SCAN+SOC single point with density of states (6 atoms, 243 k-points, 1,944-point k-mesh for the density of states): 24 s on 16 vCPUs (AMD EPYC).", "Together these used 15 vCPU-minutes."]}}